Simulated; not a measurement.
{"material": "amorphous Cu₅₅B₁₆Zr₁₆Co₁₃", "nominal_atomic_percent": {"B": 16.0, "Co": 13.0, "Cu": 55.0, "Zr": 16.0}, "how_its_cells_were_made": "The learned potential PET-OMat-S 1.0 cooled 6 melts of about 100 atoms (starting temperature 2900 to 3900 K) at 81 to 110 K/ps, with its pressure corrected to DFT's, to 45% of their starting temperature, and then to 300 K in a few ps. VASP, in r²SCAN at one k-point, with collinear spin from a ferromagnetic start, then relaxed each glass's atoms and volume at 0 K. So fast a quench leaves more disorder than a real glass has, and the composition may really crystallise or unmix.", "cell": "Number 5 of 6. One cell's values scatter about the glass's.", "atoms_in_the_cell": {"B": 16, "Co": 13, "Cu": 55, "Zr": 16}, "structure": {"method": "A learned potential's quench, relaxed in r²SCAN by VASP.", "cubic_cell_side_angstrom": 10.732, "positions_angstrom": {"B": [[1.74, 7.22, 9.04], [6.86, 9.58, 2.79], [1.1, 3.98, 8.83], [10.38, 4.0, 1.98], [4.16, 0.62, 3.23], [8.1, 1.52, 4.06], [6.91, 6.17, 4.5], [1.39, 7.03, 0.07], [0.31, 2.68, 2.88], [9.96, 4.07, 0.33], [10.31, 10.67, 2.03], [2.29, 8.75, 8.42], [0.63, 1.25, 2.12], [8.67, 0.12, 5.02], [8.4, 5.68, 3.82], [0.01, 7.59, 1.0]], "Co": [[2.39, 1.88, 3.16], [8.55, 10.51, 3.03], [4.15, 1.77, 9.28], [1.76, 7.74, 1.93], [4.99, 9.84, 2.33], [1.34, 5.51, 7.63], [10.38, 8.84, 2.46], [0.38, 5.56, 0.99], [3.09, 3.7, 8.13], [6.39, 6.85, 6.26], [10.32, 2.8, 9.55], [1.82, 2.02, 9.1], [6.48, 1.28, 2.8]], "Cu": [[1.92, 9.5, 6.31], [3.34, 0.17, 4.98], [7.11, 10.55, 0.99], [9.93, 9.29, 6.17], [6.36, 0.87, 7.88], [2.6, 10.65, 10.04], [2.41, 7.12, 5.98], [2.19, 5.38, 9.89], [2.18, 1.52, 6.44], [8.92, 0.72, 9.58], [3.29, 8.68, 4.12], [2.78, 5.6, 1.42], [0.74, 8.93, 10.08], [4.15, 4.12, 10.47], [5.1, 5.33, 1.6], [6.73, 1.65, 10.18], [0.36, 0.63, 0.07], [5.68, 8.06, 8.62], [4.78, 5.99, 4.25], [0.49, 3.03, 7.17], [0.68, 2.93, 4.89], [7.11, 9.06, 6.95], [5.95, 5.94, 10.17], [9.36, 3.79, 3.82], [5.47, 4.5, 6.02], [8.34, 2.47, 8.04], [8.53, 4.95, 1.66], [9.3, 9.6, 0.39], [5.86, 8.18, 4.03], [10.24, 6.42, 3.01], [9.3, 9.06, 8.65], [4.62, 2.28, 4.33], [0.82, 8.28, 4.4], [5.04, 10.36, 10.44], [0.51, 7.88, 7.52], [1.24, 4.49, 3.19], [6.52, 3.63, 0.79], [6.84, 6.57, 2.46], [8.21, 4.1, 9.92], [7.76, 7.53, 9.72], [8.72, 7.4, 1.2], [7.29, 5.69, 8.15], [7.98, 4.84, 5.83], [6.24, 8.24, 0.78], [9.24, 2.25, 5.75], [2.42, 6.38, 3.75], [9.47, 4.51, 7.67], [4.52, 2.05, 6.69], [7.12, 9.87, 9.37], [4.57, 8.38, 6.12], [8.82, 7.17, 7.1], [3.67, 4.03, 2.96], [6.86, 2.47, 5.95], [8.52, 0.25, 7.06], [4.25, 7.47, 2.27]], "Zr": [[3.98, 6.21, 7.89], [2.84, 4.18, 5.61], [0.49, 0.24, 8.07], [0.27, 0.39, 4.36], [8.57, 8.2, 4.24], [9.0, 2.01, 1.48], [6.64, 3.8, 3.5], [2.21, 10.16, 1.99], [10.12, 6.19, 9.53], [4.53, 1.8, 1.21], [6.18, 10.72, 4.96], [10.68, 5.82, 5.58], [5.84, 3.53, 8.46], [1.56, 3.06, 0.71], [4.06, 10.29, 7.79], [3.57, 8.1, 10.48]]}}, "density": {"method": "The volume that VASP's r²SCAN gave after the learned potential's quench.", "known_error": "Against 31 measured amorphous metals it was 3% high on average, and its root-mean-square error in a change was 9%.", "g_per_cm3": 7.92}}